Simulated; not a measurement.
{"formula": "Ir4Zn2GaGe", "space_group": "P4/mmm", "property": "relaxed structure and formation energy", "method": {"name": "r²SCAN", "program": "our DFT code", "known_error": "On alloys and other crystals with few anions or none in our tests, it missed measured formation enthalpies by 0.05 eV per atom and volumes by 1.5% on average. Its competing phases and elements may have used any of our builds. Put on one zero, their energies agreed within 0.13 meV per atom in nine of ten, but about one magnetic run in fifty ended in another state."}, "notes": ["A learned potential took the relaxation's first steps, and DFT finished it. No distortion of lower symmetry was looked for, except any that an order of spins or orbitals brings, so the crystal may be unstable against one.", "The values with spin–orbit coupling rest on a further run, with no atom moved. All the others leave it out. In our tests on six compounds, our DFT code and VASP differed by 0.01 eV per atom on average in the coupling's effect on the formation energy.", "The hull is built from a list of measured and predicted phases of these elements, in the same method. Most of those were relaxed by a learned potential and then loosely by DFT, which in a few left the potential's cell as it was.", "In our tests the cohesive energies of 22 transition metals missed by 0.4 eV per atom on average, and a compound carries its elements' errors in proportion.", "The states at the Fermi level are averaged over about 0.1 eV.", "A label such as Zn1 counts that element's sites, in the structure's order.", "Our list of phases has no other structure of this formula, so none was compared."], "values": {"formation_energy_eV_per_atom": -0.328, "energy_above_hull_meV_per_atom": 19, "cohesive_energy_eV_per_atom": 5.1, "band_gap_eV": 0.0, "states_at_fermi_level_per_eV_per_atom": 0.16, "unenhanced_sommerfeld_coefficient_mJ_per_K2_per_mol_of_atoms": 0.37, "density_g_per_cm3": 15.85, "volume_Å3_per_atom": 13.64, "magnetic_order": "none", "formation_energy_with_spin_orbit_eV_per_atom": -0.301, "band_gap_with_spin_orbit_eV": 0.0, "states_at_fermi_level_with_spin_orbit_per_eV_per_atom": 0.17, "dimensions_of_bonding": 3, "is_polar": false, "nearest_neighbours_Å": {"Ir–Ge": 2.6, "Ir–Zn": 2.6, "Ir–Ga": 2.62}, "neighbours": {"Ir": "4 Zn (2 at 2.60 and 2 at 2.62 Å), 2 Ge at 2.60 Å, 2 Ga at 2.62 Å and 6 Ir (1 at 2.98, 4 at 3.01 and 1 at 3.05 Å)", "Zn1": "8 Ir at 2.60 Å, 4 Ge at 3.01 Å and 2 Ga at 3.01 Å", "Zn2": "8 Ir at 2.62 Å, 4 Ga at 3.01 Å and 2 Ge at 3.01 Å", "Ga": "8 Ir at 2.62 Å and 6 Zn at 3.01 Å", "Ge": "8 Ir at 2.60 Å and 6 Zn at 3.01 Å"}, "lowest_mixture_of_other_formulas": [{"formula": "Ir2ZnGa", "space_group": "Fm-3m", "share_of_atoms": 0.5, "formation_energy_eV_per_atom": -0.406, "structure_is_from": "the Materials Project"}, {"formula": "IrGe", "space_group": "Pnma", "share_of_atoms": 0.25, "formation_energy_eV_per_atom": -0.335, "structure_is_from": "the Materials Project"}, {"formula": "IrZn", "space_group": "C2/m", "share_of_atoms": 0.25, "formation_energy_eV_per_atom": -0.24, "structure_is_from": "OQMD"}], "energy_above_that_mixture_meV_per_atom": 19}, "structure": {"cell": {"a": 4.256, "c": 6.027}, "sites": [["Ir", "4i", 0, 0.5, 0.2471], ["Zn", "1a", 0, 0, 0], ["Zn", "1d", 0.5, 0.5, 0.5], ["Ga", "1b", 0, 0, 0.5], ["Ge", "1c", 0.5, 0.5, 0]], "relaxed_in": "r²SCAN", "before_relaxation": {"source": "a calculated one from the Open Quantum Materials Database", "space_group": "P4/mmm", "cell": {"a": 4.301, "c": 6.082}, "sites": [["Ir", "4i", 0, 0.5, 0.2469], ["Zn", "1a", 0, 0, 0], ["Zn", "1d", 0.5, 0.5, 0.5], ["Ga", "1b", 0, 0, 0.5], ["Ge", "1c", 0.5, 0.5, 0]]}}, "notes_on_the_results": {"notes": ["The formation energy is relative to fcc Ir, hcp Zn, α-Ga and diamond Ge.", "No lower state came from starting with parallel spins."]}, "run_times": {"relaxation_and_ground_state": ["The learned potential PET-MAD, first guess at the structure, which DFT may not use (8 atoms): 11 s on 4 vCPUs (AMD EPYC).", "Our DFT code, r²SCAN single point, 5 runs (8 atoms): from 7 s (256 k-points, light settings) to 14 s (768 k-points) on 4 vCPUs (AMD EPYC), summing to 53 s.", "Our DFT code, r²SCAN relaxation (8 atoms, 360 k-points, 5 steps): 16 s on 4 vCPUs (AMD EPYC).", "Our DFT code, r²SCAN relaxation (8 atoms, 768 k-points, 4 steps): 9 s on 16 vCPUs (AMD EPYC).", "Our DFT code, r²SCAN single point with band energies (8 atoms, 392 k-points, bands at 193 k-points): 19 s on 4 vCPUs (AMD EPYC).", "Our DFT code, r²SCAN single point with density of states (8 atoms, 245 k-points, 1,960-point k-mesh for the density of states): 15 s on 4 vCPUs (AMD EPYC).", "Our DFT code, r²SCAN+SOC single point with density of states (8 atoms, 245 k-points, 1,960-point k-mesh for the density of states): 20 s on 16 vCPUs (AMD EPYC).", "Together these used 15 vCPU-minutes."]}}